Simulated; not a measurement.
{"formula": "GeV2O4F2", "space_group": "Pnma", "property": "band gap and magnetic moments under pressure", "method": {"name": "r²SCAN+U (U = 1 eV on V), from cells of slightly less and more volume with the shape and atoms relaxed, at 0 K", "program": "dft", "known_error": "In our tests of r²SCAN on nine mostly stiff crystals without moments, the gap's dE/d ln V was on average 1.0 eV from the measured one and its dE/dP 7 meV per GPa, though a soft crystal's error per GPa can be many times that, and those tests say nothing of a magnet's slopes."}, "notes": ["The remaining notes are on the crystal's structure and ground state.", "In our tests on oxides, the gap in r²SCAN with a U missed measured ones by 0.5 eV on average, and was about as often too wide as too narrow.", "r²SCAN+U can choose the wrong magnetic order, or give one to a crystal that really has none."], "structure": {"cell": {"a": 9.4, "b": 8.972, "c": 4.9}, "sites": [["Ge", "4c", 0.058, 0.25, 0.102], ["V", "8d", 0.1302, 0.5849, 0.4106], ["O", "4c", 0.2418, 0.25, 0.0528], ["O", "4c", 0.4662, 0.25, 0.7136], ["O", "8d", 0.0048, 0.0909, 0.2871], ["F", "8d", 0.2523, 0.5633, 0.0891]], "relaxed_in": "r²SCAN+U (U = 1 eV on V)", "starting_structure": "a measured one from the Crystallography Open Database"}, "values": {"gap_slope_with_pressure_meV_per_GPa": -9.8, "gap_slope_with_log_volume_eV": 1.14, "least_direct_gap_slope_with_log_volume_eV": 1.14, "log_moment_slope_with_log_volume": 0.12, "hydrostatic_bulk_modulus_GPa": 116}, "ground_state": {"method": "r²SCAN+U", "program": "dft", "energy_above_hull_meV_per_atom": 0, "band_gap_eV": 1.48, "magnetic_order": "antiferromagnetic"}, "notes_on_the_results": {"notes": ["With 2% less and more volume (steps of 0.02 in ln V), and the shape and atoms relaxed, in the same magnetic order, the pressure changes by +2.37 and −2.28 GPa, which is a bulk modulus of 116 GPa. Each 1% of volume changes a by 0.20%, b by 0.39% and c by 0.40%.", "The r²SCAN+U gap changes by −25 meV when squeezed and by +21 meV when stretched, so dE/d ln V is 1.14 eV and dE/dP is −9.8 meV per GPa.", "The gap stays direct, so the least direct gap has nearly the same slope.", "The integral of the spin density's size, which is 0.45 μB per atom, changes by −0.24% when squeezed and by +0.25% when stretched, so d ln m/d ln V is 0.12."]}, "run_times": {"this_property": ["r²SCAN+U relaxation in a fixed cell, 6 runs (36 atoms, 90 k-points, spin-polarised): from 1.7 min (2 steps) to 4.2 min (5 steps) on 16 vCPUs (AMD EPYC), summing to 17 min.", "r²SCAN+U single point with band energies, 3 runs (36 atoms, 90 k-points, bands at 52 k-points, spin-polarised): 80 s to 1.7 min each on 16 vCPUs (AMD EPYC), summing to 4.7 min.", "Together these used 5.8 vCPU-hours."]}}